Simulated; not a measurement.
{"property": "core-level binding energies and their shifts (XPS)", "surface": "bare cubic TaN(100), distorted", "species": "Cl (chlorine atom), adsorbed whole. It is bonded to 1 Ta of the surface.", "structure_from": "r²SCAN+rVV10 in our DFT code relaxed it, after a search with a learned potential. It's the lowest structure found in which the adsorbate stays whole, and its reactions, which may lead lower, weren't searched for. In that functional it lies at -4.56 eV from the clean slab and the free adsorbate.", "series": ["Core levels after adsorption of single atoms on bare cubic TaN(100), distorted, changing the element", "Core levels after adsorption of Cl on the bare (100) faces of cubic nitrides and carbides, changing the compound"], "slab": "The slab was cut from the bulk crystal, with 3 atomic layers. The lowest is held at the bulk's places. The best arrangements from annealing with the learned potential PET-MAD-S were at most 0.01 eV lower in DFT. Here its cell has 48 Ta, 48 N and Cl in all, on 1.54 nm², which makes 0.65 of the added species per nm². Real cubic TaN has vacancies. This perfect, thin slab distorts, which lifts one top N in four and lowers the energy by about 0.17 eV for each top Ta. That pattern is this cell's, not a measured one, and an adsorbate can change it. The clean face is metastable, as a rearranged form of a slab of 64 atoms lies about 0.9 eV lower in r²SCAN+rVV10.", "definition": "A binding energy is the energy that takes one electron out of that atom's core shell, with the other electrons relaxed and the nuclei held, as in the main line of an X-ray photoelectron spectrum (XPS). It counts from the Fermi level. For a shift from a gas, the clean face's work function is added. A shift is this line less the other, so that a positive one is a higher binding energy. Its initial-state part is the change in the depth of the shell's Kohn–Sham level without a hole, and its final-state part is the rest, which is negative where the hole is better screened. Satellites, multiplets and vibrations are left out.", "method": "Plane-wave PAW DFT in VASP 6.6.1, in r²SCAN, RPBE and PBEsol, all on that one structure, with a cutoff of 450 eV, real-space projectors, Gaussian smearing of 0.15 eV, a Γ-centred 3×3 mesh, and the Coulomb kernel cut off across the vacuum. The PAW files are Ta_pv, N_GW and Cl_GW. Each energy is the difference of two self-consistent total energies, with and without the hole (ΔSCF). The hole is spherical and has no spin, and the rest of the core is frozen. The runs have no spin. The electron goes to the Fermi level. Our own classical correction, for a charge and its mirror image with the calculated dipole, takes out the repulsion of the hole's periodic images. Charges are Bader's, from critic2, and count the hole's own. They're only a rough guide to a shift, since a hole makes its atom's basin swell, and the border between two atoms of one element moves easily. So a species' gain of Bader electrons overstates what the hole draws from the slab, most of all where its atom is bonded to the surface. A bond here is a distance within about 0.4 Å of the sum of two covalent radii.", "scale": "The calculation gives only differences, so each functional is made to match one measured line of each element, which no shift depends on: Cl 2p3/2 at 207.39 eV in HCl gas (as given by Beach, 1985); Ta 4f7/2 at 21.6 eV from the Fermi level in tantalum (as given by the X-Ray Data Booklet); N 1s at 405.52 eV in NH3 gas (as given by Jana and Herbert, 2023).", "known_errors": "Our lab check was on faces of metals, clean and with atoms or small molecules. r²SCAN missed 19 measured shifts of the substrate's own top atoms by 0.07 eV on average, or 20% of their mean size (RPBE by 0.06 eV and PBEsol by 0.06 eV), and by 0.1 at most, and had the right sign in 15 of the 15 of 0.2 eV or more. It missed 34 binding energies by 0.20 eV on average, or 0.05% (RPBE by 0.26 eV and PBEsol by 0.27 eV), and by 0.7 at most. In a change of those from one species or surface to another it missed by 0.29 eV, or 23% of the changes' mean size. That met our own marks. It had no case like this one, with such a species on this sort of substrate, so these values' errors may be larger. The scale of Ta is set in a metallic crystal, and carries over to other materials less well. On such scales r²SCAN's binding energies of gases were off from measurements by -0.1 to +0.1 eV for Sn, -1.2 to -0.3 eV for Ti, -1.1 to -0.3 eV for Cr, +0.3 to +0.4 eV for Fe and +0.2 to +0.9 eV for Co (at most 0.3%), and no other element was tested. A distance between such a line and another element's has that error too, and shifts between like compounds should be surer. On the molecules by which we chose the PAW files, r²SCAN's shifts differed on average from those of all-electron PySCF, whose whole core relaxes, by 0.09 eV for Cl (3%; 7 molecules; 0.03 eV in the final-state part alone), 0.19 eV for Ta (6%; 3 molecules; 0.07 eV in the final-state part alone) and 0.04 eV for N (1%; 8 molecules; 0.02 eV in the final-state part alone). In tests on Al, Cu or Ru, a line moved by 0.02 eV on average and 0.07 at most with the holes twice as far apart, at the same coverage (6 holes, in PBEsol); by 0.01 eV on average and 0.02 at most with a finer k-mesh (6 holes, in PBEsol); by 0.04 eV on average and 0.14 at most with a cutoff of 600 eV and exact projectors (6 holes, in r²SCAN). At the top of a tall species the holes' distance moved one by 0.11 eV. No thicker slab of a metal was tested. No shift of a surface species from a free molecule was checked against measurements, and such a one also has the error of the face's vacuum level. The lines are for this coverage, and include the field of the species in the other cells. In three PBEsol tests outside metals, a quarter of the coverage moved a line by 0.14 to 0.37 eV, or 14 to 27% of the species' change to the vacuum level. A line also depends on its structure: bonds 0.02 Å shorter moved one molecule's Hf 4f by 0.22 eV.", "substrate": {"about": "Its own lines are of a hole in a supercell of 128 atoms of the bulk crystal, at the slab's calculated lattice. The scales' crystals have lattices of their own, so even a pure metal's line can differ a little from the one that sets its scale.", "doubt": "Ta's levels in the clean slab's middle lie 0.8 eV higher than the bulk's, from the Fermi level in r²SCAN. So the slab is probably too thin, or too distorted, and its lines and shifts may be off by as much.", "binding_energy_eV": {"Ta 4f7/2": {"r²SCAN": 24.02, "RPBE": 23.92, "PBEsol": 23.89}, "N 1s": {"r²SCAN": 398.42, "RPBE": 398.45, "PBEsol": 398.64}}, "clean_face's_work_function_eV": {"r²SCAN": 3.28, "RPBE": 3.18, "PBEsol": 3.49}, "work_function_with_the_species_in_r²SCAN_eV": 3.71}, "lines": [{"line": "Cl 2p3/2", "atom": "Cl1", "which_is": "Cl, bonded to Ta of the surface", "atoms_like_it_with_itself": 1, "bond_lengths_ang": {"surface Ta": [2.4]}, "height_over_the_clean_face's_outermost_heavy_atom_ang": 1.9, "binding_energy_eV": {"r²SCAN": 198.49, "RPBE": 198.5, "PBEsol": 198.43}, "shifts": [{"from": "free HCl's Cl bonded to H", "eV": {"r²SCAN": -5.62, "RPBE": -5.71, "PBEsol": -5.47}, "initial-state_part_in_r²SCAN_eV": -2.0, "final-state_part_in_r²SCAN_eV": -3.62}], "in_r²SCAN": {"bader_charge_without_and_with_the_hole_e": [-0.67, -0.01], "species'_gain_of_bader_electrons_with_the_hole": 0.34, "correction_for_the_hole's_images_already_included_eV": -0.03}}, {"line": "Ta 4f7/2", "atom": "Ta2", "which_is": "surface Ta bonded to 5 N, and to Cl of the species", "atoms_like_it_with_itself": 1, "bond_lengths_ang": {"N": [2.19, 2.22, 2.22, 2.28, 2.35], "species Cl": [2.4]}, "height_over_the_clean_face's_outermost_heavy_atom_ang": -0.5, "binding_energy_eV": {"r²SCAN": 24.06, "RPBE": 23.89, "PBEsol": 23.85}, "shifts": [{"from": "the substrate's own line", "eV": {"r²SCAN": 0.04, "RPBE": -0.03, "PBEsol": -0.04}, "initial-state_part_in_r²SCAN_eV": -0.07, "final-state_part_in_r²SCAN_eV": 0.11}], "in_r²SCAN": {"bader_charge_without_and_with_the_hole_e": [1.99, 1.48], "correction_for_the_hole's_images_already_included_eV": 0.0}}], "agreement_of_the_functionals": {"shifts_whose_sign_they_agree_on": 1, "shifts_whose_sign_they_disagree_on": 0, "other_shifts_within_0.1_eV_of_zero_in_one_or_more": 1, "their_mean_span": "0.16 eV, or 6% of the shifts' mean size"}, "clean_face's_top_atoms'_binding_energies_in_r²SCAN_eV": ["Ta bonded to 5 N, 0.7 Å deep: 23.85"], "structure": {"about": "In Å, with z along the outward normal. The atoms with lines are numbered, and the rest of the species and the slab's nearest atoms follow.", "cell_ang": [[12.409, 0.0, 0.0], [0.0, 12.409, 0.0], [0.0, 0.0, 17.0]], "atoms": ["Cl1 0.00 0.00 0.00", "Ta2 -0.23 0.01 -2.39", "N -1.82 1.49 -2.13", "N -1.67 -1.67 -2.27", "N 1.44 1.48 -2.48", "N -0.15 -0.26 -4.65", "N 1.43 -1.66 -2.46", "Ta -1.55 1.45 -4.50", "Ta -0.24 2.90 -2.56", "Ta -3.16 -0.11 -2.57", "Ta 1.26 1.45 -4.66", "Ta -1.84 -1.63 -4.57", "Ta 1.55 -1.62 -4.67", "Ta 3.08 -0.21 -2.54", "Ta -0.27 -3.32 -2.54"]}, "run_times": ["the ground state of a slab in VASP, in PBEsol and then RPBE and then r²SCAN (97 atoms): 1,657 s on 16 vCPUs (AMD EPYC).", "a core hole of a slab in VASP, in PBEsol and then RPBE and then r²SCAN, 2 runs (97 atoms): 1,886 to 2,385 s each on 16 vCPUs (AMD EPYC, Intel Xeon)."]}